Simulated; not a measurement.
{"formula": "Rb2Li2NpSe4", "space_group": "C2/m", "property": "effective masses", "method": {"name": "r²SCAN+rVV10 without spin–orbit coupling or phonons, as the bare bands' conductivity masses, averaged over each edge's carriers at 300 K", "program": "The DFT code and BoltzTraP2 26.3.1", "known_error": "We have no test on magnets or on bands as narrow as its electrons', whose masses depend strongly on the functional, and whose real carriers often hop as small polarons."}, "notes": ["A carrier's mass is the harmonic mean over directions.", "The distance to the next band is the least at one k-point, among the states within 0.1 eV of the edge.", "The masses are averaged over magnetic domains.", "The moments are held in their order, which a real crystal may have lost at 300 K. Another order, even of nearly the same energy, can halve or double a heavy mass.", "Values are capped at 50 mₑ. A heavier mass is only rough, and the interpolation's noise can make it far too light.", "In reality an actinide's 5f bands are much changed by spin–orbit coupling and by correlation, which are left out, so the figures for any edge that is made of them are only a rough guide.", "The remaining notes are on the crystal's structure and ground state.", "A partly filled 5f shell has several states in r²SCAN, and a calculation can end in one that is up to 0.1 eV per atom above the lowest, with another gap and another ranking of the magnetic orders.", "The ground state's moments on neptunium are the spins alone, without the orbital moments that spin–orbit coupling brings. The real moments on neptunium, and their order, may be quite different, or they may vanish.", "r²SCAN puts the filled 5f levels of neptunium too high and the empty ones too low, so the real gap may be much wider than r²SCAN's.", "With spin–orbit coupling a gap in r²SCAN+rVV10 is usually too narrow, so it needn't be nearer the real one than the gap without.", "r²SCAN+rVV10 can choose the wrong magnetic order, or give one to a crystal that really has none."], "caution": "Some of these results are doubtful; see the notes after them.", "values": {"electron_mass_mₑ": 6.7, "electron_masses_by_direction_mₑ": {"along b": 2.4, "at 5° from the normal to the bc plane": 44, "at 5° from c": "over 50"}, "electron_density_of_states_mass_mₑ": 10, "effective_density_of_conduction_states_at_300_K_per_cm3": 8.4e+20, "distance_to_the_next_conduction_band_of_its_spin_eV": 0.0, "hole_mass_mₑ": 2.4, "hole_masses_by_direction_mₑ": {"along b": 1.3, "at 19° from a": 3.1, "at 19° from the normal to the ab plane": 8.2}, "hole_density_of_states_mass_mₑ": 2.6, "effective_density_of_valence_states_at_300_K_per_cm3": 1e+20, "distance_to_the_next_valence_band_of_its_spin_eV": 0.05}, "structure": {"cell": {"a": 15.427, "b": 4.256, "c": 7.903, "beta": 109.72}, "sites": [["Rb", "4i", 0.1377, 0, 0.5631], ["Li", "4i", 0.318, 0, 0.0125], ["Np", "2a", 0, 0, 0], ["Se", "4i", 0.1931, 0, 0.1663], ["Se", "4i", 0.483, 0, 0.2301]], "relaxed_in": "r²SCAN+rVV10", "starting_structure": "a calculated one from the Alexandria database"}, "ground_state": {"method": "r²SCAN+rVV10", "program": "dft", "energy_above_hull_meV_per_atom": 0, "magnetic_order": "antiferromagnetic"}, "notes_on_the_results": {"notes": ["Electrons: 2.43 mₑ along b, 43.7 at 5° from the normal to the bc plane and 87 at 5° from c, with a harmonic mean of 6.73. Their density-of-states mass, with all bands and valleys, is 10.4 mₑ. At the edge's own wavevector, the next band of its spin lies 0.18 eV higher. Among the states within 0.1 eV of the edge, that vertical distance falls to zero.", "The gap of these bands, 1.27 eV, is well under HSE06's, 2.30, so their edges may be other states than the real ones, or have other shapes.", "The magnetic cell is twice as large as the crystal's primitive cell. That folds the bands, so the next band can be the same one, brought from another wavevector."]}, "run_times": {"this_property": ["r²SCAN+rVV10 single point with band energies, 6 runs (18 atoms, 100 k-points, spin-polarised): from 1.9 min (bands at 1 k-point) to 3.2 min (bands at 320 k-points) on 16 vCPUs, summing to 16 min.", "BoltzTraP2, band interpolation and Boltzmann transport (18 atoms, 18 bands, 583 irreducible k-points): 9 s on 4 vCPUs (Intel Xeon).", "Together these used 4.4 vCPU-hours."]}}